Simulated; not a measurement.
{"formula": "Rb3CuMn2Cl9", "space_group": "C2/m", "property": "Bader charges", "method": {"name": "r²SCAN+U (U = 1.7 eV on Mn), with Bader's analysis of the density", "program": "our DFT code", "known_error": "In our tests on over 100 crystals, our DFT code's and VASP's mean charges of an element differed by 0.01 e in the median, and by about 0.3 e at most, in perchlorates, where our DFT code's match a calculation with all the electrons."}, "notes": ["Sites are numbered by element in the order of the structure's list, and are given only where an element's atoms differ by 0.05 e or more.", "A Bader charge is not an oxidation state: in a salt it's usually smaller, and in an alloy it also counts how the atoms share the space.", "Our own script averages the atoms' charges, and gives any maximum of the density on a bond between two like atoms of a non-metal or metalloid to those atoms.", "The remaining notes are on the crystal's structure and ground state.", "r²SCAN binds monovalent Cu in halides too weakly against divalent Cu and the metal, by 0.3 to 0.5 eV for each Cu atom in our tests against measurement. So it makes the real CuCl, CuBr and CuI unstable, and halides with less Cu too stable.", "r²SCAN+U can choose the wrong magnetic order, or give one to a crystal that really has none."], "caution": "The crystal's structure or ground state is in some doubt; see the notes after the results.", "values": {"mean_charges_e": {"Rb": 0.88, "Cu": 1.0, "Mn": 1.48, "Cl": -0.73}, "charges_of_unlike_sites_e": {"Cl1": -0.77, "Cl2": -0.78, "Cl3": -0.76, "Cl4": -0.69}, "mean_basin_volumes_Å3": {"Rb": 27.2, "Cu": 11.0, "Mn": 11.0, "Cl": 29.1}}, "structure": {"cell": {"a": 12.456, "b": 6.971, "c": 8.669, "beta": 92.15}, "sites": [["Rb", "2a", 0, 0, 0], ["Rb", "4i", 0.3298, 0, 0.6681], ["Cu", "2c", 0, 0, 0.5], ["Mn", "4i", 0.3374, 0, 0.1721], ["Cl", "2b", 0, 0.5, 0], ["Cl", "4e", 0.25, 0.25, 0], ["Cl", "4i", 0.185, 0, 0.3377], ["Cl", "8j", 0.0705, 0.2383, 0.6653]], "relaxed_in": "r²SCAN+U (U = 1.7 eV on Mn)", "starting_structure": "a calculated one from the Alexandria database"}, "ground_state": {"method": "r²SCAN+U", "program": "our DFT code", "energy_above_hull_meV_per_atom": 6, "magnetic_order": "antiferromagnetic", "kind_of_order_is_decided_in_this_method": false}, "notes_on_the_results": {"notes": ["The remaining notes are on the crystal's structure and ground state.", "The crystal's relaxation began in space group P-3m1 with 15 atoms in the primitive cell, and didn't keep that symmetry.", "Against the structure on which the magnetic orders were first compared, the lowest one's relaxation strains the crystal by up to 3.3% and shifts atoms by up to 0.25 Å.", "The crystal has moments on Cu, which has no U, and in our tests on such compounds the gap in r²SCAN+U was typically a third of HSE06's."]}, "run_times": {"this_property": ["Our DFT code, r²SCAN+U single point with Bader charges (30 atoms, 144 k-points, spin-polarised): 2.6 min on 16 vCPUs (Intel Xeon)."]}}